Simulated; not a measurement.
{"formula": "K2Mn2O3", "space_group": "P2_1/c", "property": "magnetic ordering temperature, exchange couplings and magnons", "method": {"name": "r²SCAN linear response, with a classical Monte Carlo", "program": "The DFT code and UppASD 6.0.2"}, "notes": ["These values belong to the calculated collinear order, which may well not be the real one, and another order would have others.", "The spins are turned slightly, with all the electrons free to relax, and the energy is mapped on E = −Σ J e·e over pairs of unit vectors, so a positive J favours parallel spins.", "The response leaves out the U with which the crystal was relaxed.", "The model leaves out anisotropy, which can hold a collinear order against a small gain.", "The Curie–Weiss temperature is much rougher than an ordering temperature, and can have the wrong sign where couplings compete.", "A coupling's neighbours are the number of such pairs that an atom of its first site has, on average.", "With the same couplings, quantum spins S would have mean-field and Curie–Weiss temperatures (S + 1)/S times as large as these classical ones.", "The remaining notes are on the crystal's structure and ground state.", "A non-collinear magnetic order, of which none was calculated, may be lower.", "In our tests on oxides of divalent Mn or Ni, the gap in r²SCAN with a U was mostly too narrow, by up to 1.8 eV.", "r²SCAN+U can choose the wrong magnetic order, or give one to a crystal that really has none."], "caution": "Some of these results are doubtful; see the notes after them.", "values": {"neel_temperature_K": null, "mean_field_temperature_K": null, "curie_weiss_temperature_K": -745, "model_keeps_the_order": false, "magnon_bandwidth_meV": null, "mean_spins_with_what_they_induce_μB": {"Mn": 4.87}, "chief_couplings": [{"pair": "Mn–Mn", "distance_Å": 2.87, "neighbours": 1, "spins": "opposed", "J_meV": -62.3}, {"pair": "Mn–Mn", "distance_Å": 3.6, "neighbours": 2, "spins": "opposed", "J_meV": -26.1}, {"pair": "Mn–Mn", "distance_Å": 3.99, "neighbours": 1, "spins": "opposed", "J_meV": -40.2}, {"pair": "Mn–Mn", "distance_Å": 4.02, "neighbours": 2, "spins": "parallel", "J_meV": -19.9}]}, "structure": {"cell": {"a": 5.944, "b": 6.486, "c": 6.3, "beta": 113.27}, "sites": [["K", "4e", 0.1871, 0.138, 0.4311], ["Mn", "4e", 0.3324, 0.615, 0.5664], ["O", "2a", 0, 0, 0], ["O", "4e", 0.4181, 0.6309, 0.2786]], "relaxed_in": "r²SCAN+U (U = 1.7 eV on Mn)", "starting_structure": "a calculated one from the Materials Project"}, "ground_state": {"method": "r²SCAN+U", "program": "dft", "energy_above_hull_meV_per_atom": 0, "magnetic_order": "antiferromagnetic"}, "notes_on_the_results": {"notes": ["In this calculation it is an insulator.", "All of one atom's couplings add up to: Mn +116 meV. In such a sum each counts as positive where it favours this order. The model fades them out between 7 and 14 Å, and each sum is of the faded ones, though the chief couplings are given whole. In the model, parallel spins lie 154 meV per spin above this order, with the structure held.", "Cooled in UppASD, the model ends in a spiral or canted state, 3.4 meV per spin below this order. That gain is 5.6% of the cooled state's energy. In that state the Mn–Mn pairs at 3.60 Å that are opposed in this order have a mean cosine of −0.62, and the Mn–Mn pairs at 4.02 Å that are parallel in this order have a mean cosine of −0.03.", "In a classical Monte Carlo (UppASD) the cooled state orders at 167 K, against 473 K in mean field. Since that state isn't the collinear order that was calculated, neither of its temperatures is given as a value. Couplings from small turns may not hold so far from the calculated order, so they suggest only that turning some spins would lower it.", "The response is on a k-mesh of 90 points, with a smearing of 0.05 eV.", "For Cr, Mn, Fe and Ni, r²SCAN's couplings are usually too strong (judging by Alaei et al., arXiv:2504.15764). Classical spins order too low, which partly hides that in the temperature."]}, "run_times": {"this_property": ["r²SCAN single point (14 atoms, 72 k-points, spin-polarised, light settings): 19 s on 4 vCPUs (AMD EPYC).", "r²SCAN single point with exchange couplings (14 atoms, 90 k-points, spin-polarised): 4.3 min on 16 vCPUs (Intel Xeon).", "UppASD, classical Heisenberg Monte Carlo temperature scan with the model's ground state (4 spins and 408 couplings per cell, supercells of some thousands of spins): 2.9 min on 2 vCPUs (AMD EPYC).", "Together these used 76 vCPU-minutes."]}}